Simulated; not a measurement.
{"formula": "BaBr3", "space_group": "P2_1/m", "property": "optical response and colour of a metal", "method": {"name": "r²SCAN+rVV10", "program": "dft", "known_error": "In our tests on 21 metals, its reflectance near 633 nm missed the measured one by 4 percentage points in the median, but by 19 to 28 in copper, TiN and AuAl₂, and in an earlier test by 38 in VN."}, "notes": ["The spectrum is that of independent particles, without local fields or spin–orbit coupling. The free electrons' damping isn't calculated, but taken as 0.1 eV. The transitions between bands are smeared by 0.1 eV, and their lifetimes, which would smooth peaks and dips, are left out.", "The lowest plasmon is taken as the first energy at which ε₁ rises through zero with an ε₂ under 2, or under 5 if that zero is sharp. The strongest peak of energy loss can lie far higher."], "caution": "Some of these results are doubtful; see the notes after them.", "structure": {"cell": {"a": 5.768, "b": 5.365, "c": 8.571, "beta": 99.39}, "sites": [["Ba", "2e", 0.2016, 0.25, 0.2887], ["Br", "2e", 0.0972, 0.25, 0.8715], ["Br", "2e", 0.5905, 0.25, 0.8716], ["Br", "2e", 0.7419, 0.25, 0.4573]], "relaxed_in": "r²SCAN+rVV10", "starting_structure": "a calculated one from the Alexandria database"}, "values": {"unscreened_plasma_energy_of_free_electrons_eV": 3.73, "least_unscreened_plasma_energy_over_polarisations_eV": 0.02, "polarisation_of_plasmon_and_onset": "in the direction in which the crystal conducts best", "lowest_plasmon_eV": 3.47, "interband_onset_eV": 6.11, "width_of_clear_window_above_plasmon_eV": 2.65, "reflectance_percent": {"450 nm": 35, "550 nm": 37, "633 nm": 38, "650 nm": 38}, "permittivity_at_633_nm": {"ε1": -0.04, "ε2": 0.29}, "interband_ε2": {"0.5 eV": 0.0, "0.75 eV": 0.0, "1 eV": 0.0, "1.25 eV": 0.0, "1.5 eV": 0.02, "2 eV": 0.11, "3 eV": 0.08, "5 eV": 0.02}, "plasmonic_quality_−ε1/ε2_at_633_nm": 0.13, "colour_CIELAB": {"L*": 68, "a*": 0, "b*": 3, "C*": 3}, "sunlight_absorbed_by_an_opaque_piece_percent": 63, "daylight_through_a_10_nm_film_percent": 82, "width_of_hyperbolic_range_eV": 3.07, "absorption_of_a_small_sphere_in_water_um2_per_um3": {"400 to 700 nm": 34, "700 to 1350 nm": 0.47}, "mean_interband_ε2_from_800_to_2500_nm": 0.0}, "ground_state": {"method": "r²SCAN+rVV10", "program": "dft", "energy_above_hull_meV_per_atom": 38, "magnetic_order": "none"}, "notes_on_the_results": {"notes": ["A reflectance is a flat surface's at normal incidence, and the colour is that of its mirror reflection in daylight. They and ε are means over polarisations. The film is free-standing, and the sunlight is AM1.5G. The sphere is far smaller than the wavelength, and a value for a range is a mean over photon energy.", "The crystal is so anisotropic that the film is calculated from the whole tensor of ε, and not from its mean. The film's value is the daylight that passes through flat grains which are much wider than the wavelength, averaged over all their orientations, for unpolarised light that falls face on. A single crystal 10 nm thick would pass 56 to 97%, depending on its orientation. A film whose grains are far smaller than its thickness would pass 74%, by Bruggeman's effective medium. We haven't tested either model of the grains against a measured film, and grains of a size between them can give a value outside both.", "The free electrons' plasma energy is 3.73 eV (6.5 along a, 0.2 along b and 0.0 perpendicular to the ab plane). The plasmon is given for light polarised in the direction in which the crystal conducts best. With the transitions between bands, the lowest plasmon lies at 3.47 eV, where that polarisation's ε₁ rises through zero and ε₂, with the free electrons' part, is 0.20.", "Up to 8 eV, the mean ε₂ of the transitions between bands has a local peak of 6.6 at 7.3 eV. For light polarised in the direction in which the crystal conducts best, the ε₂ of the transitions between bands first reaches 1 at 6.11 eV. It stays under 1 from the plasmon up to 6.11 eV, which is a clear window of 2.65 eV.", "At 633 nm, by axis, ε is −7.5 + 0.73i along a, 3.6 + 0.07i perpendicular to the ab plane and 3.8 + 0.08i along b. Depending on the polarisation, the reflectance runs from 10 to 94%, a contrast of 84 points.", "Between 0.5 and 5 eV, a small sphere of it in water absorbs with its most prominent peak at 2.46 eV, where its cross-section for each volume is 201 μm² per μm³ and ε is −3.5 + 0.44i for the polarisation that absorbs most. The sphere's plasmon needs ε₁ near −3.5 and a small ε₂.", "From 0.3 eV, the lowest energy that is looked at, to 3.37 eV the crystal is hyperbolic: ε₁ is negative for one polarisation and positive for another, and in both larger in size than ε₂. The loss matters least at 1.50 eV, where ε is −15 + 1.3i along a and 3.7 + 0.01i along b. Its upper end is set by the negative ε₁, and just beyond it ε is −0.20 + 0.23i along a.", "Its free electrons move almost only along one direction. Such a metal often opens a gap by a Peierls distortion, which needs a larger cell or less symmetry than the relaxation allows.", "The remaining notes are on the crystal's structure and ground state.", "The crystal's relaxation moved far from the starting structure.", "The crystal's strongest bonds, judged by their lengths, formed layers before its relaxation, and now form a three-dimensional network.", "An estimate puts this formula's other structure higher. It rests on a stored DFT result in the DFT code's r²SCAN, shifted by a fit to the scale of the DFT code's r²SCAN+rVV10. Only the shift depends on a structure that a learned potential relaxed.", "In our runs, under 1% of the halogen-rich crystals that began from a measured structure were metals without moments. So the real crystal may distort, split its valences or take moments, and have a gap, though HSE06 seldom opened one in such a metal's own structure."]}, "run_times": {"this_property": ["r²SCAN+rVV10 single point with independent-particle optics (8 atoms, 224 k-points, 113 bands, k·p interpolation between the k-points): 38 s on 16 vCPUs (Intel Xeon)."]}}